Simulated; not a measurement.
{"formula": "TlS3Cl", "space_group": "P-1", "property": "effective masses", "method": {"name": "r²SCAN+rVV10 without spin–orbit coupling or phonons, as the bare bands' conductivity masses, averaged over each edge's carriers at 300 K", "program": "The DFT code and BoltzTraP2 26.3.1", "known_error": "In our tests against HSE06 with spin–orbit coupling, r²SCAN's mean masses were 8% off for the electrons of 12 semiconductors and 13% off for the holes of nine, which were mostly too light."}, "notes": ["A carrier's mass is the harmonic mean over directions.", "The distance to the next band is the least at one k-point, among the states within 0.1 eV of the edge.", "Spin–orbit coupling on its heavy atoms can change the masses markedly.", "Coordinates of k are in the reciprocal axes of the conventional cell.", "The remaining notes are on the crystal's structure and ground state.", "Without spin–orbit coupling, the gap in r²SCAN+rVV10 of a halide of Tl or Pb is typically about 10% too narrow."], "caution": "The crystal's structure or ground state is in some doubt; see the notes after the results.", "structure": {"cell": {"a": 4.396, "b": 8.005, "c": 7.754, "alpha": 104.75, "beta": 95.01, "gamma": 93.84}, "sites": [["Tl", "2i", 0.1935, 0.4274, 0.24], ["S", "2i", 0.1258, 0.9664, 0.2358], ["S", "2i", 0.2221, 0.199, 0.7215], ["S", "2i", 0.4176, 0.8087, 0.0887], ["Cl", "2i", 0.284, 0.7014, 0.5761]], "relaxed_in": "r²SCAN+rVV10", "starting_structure": "a calculated one from the Alexandria database"}, "values": {"electron_mass_mₑ": 1.2, "electron_masses_by_direction_mₑ": {"at 26° from [11−1]": 0.9, "at 5° from [011]": 1.1, "at 25° from [101]": 2.4}, "electron_density_of_states_mass_mₑ": 1.9, "effective_density_of_conduction_states_at_300_K_per_cm3": 6.8e+19, "conduction_bottom_at": "near k = (0.4, −0.47, 0.41)", "distance_to_the_next_conduction_band_eV": 0.1, "hole_mass_mₑ": 1.5, "hole_masses_by_direction_mₑ": {"at 24° from the normal to the bc plane": 0.95, "at 9° from [110]": 1.8, "at 21° from the normal to the ab plane": 2.9}, "hole_density_of_states_mass_mₑ": 3.9, "effective_density_of_valence_states_at_300_K_per_cm3": 1.9e+20, "valence_top_at": "near k = (0.35, 0, −0.44)", "distance_to_the_next_valence_band_eV": 0.1}, "ground_state": {"method": "r²SCAN+rVV10", "program": "dft", "energy_above_hull_meV_per_atom": 59, "magnetic_order": "none"}, "notes_on_the_results": {"notes": ["The remaining notes are on the crystal's structure and ground state.", "The crystal's relaxation moved far from the starting structure."]}, "run_times": {"this_property": ["r²SCAN+rVV10 single point with band energies, 5 runs (10 atoms, 48 k-points): from 11 s (bands at 121 k-points) to 16 s (bands at 266 k-points) on 16 vCPUs (Intel Xeon), summing to 63 s.", "r²SCAN+rVV10 single point with band energies (10 atoms, 48 k-points, bands at 2 k-points): 28 s on 4 vCPUs (Intel Xeon).", "BoltzTraP2, band interpolation and Boltzmann transport (10 atoms, 5 bands, 640 irreducible k-points): 11 s on 4 vCPUs (AMD EPYC).", "Together these used 19 vCPU-minutes."]}}